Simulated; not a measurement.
{"formula": "Mn3SnO8", "space_group": "P6_3mc", "property": "spontaneous polarisation and its reversal", "method": {"name": "r²SCAN+U (U = 1.7 eV on Mn), by the Berry phase along a path from a relaxed non-polar structure, at 0 K", "program": "The DFT code, with our own scripts for that structure, the path, the branch and the barrier", "known_error": "No measurement tests this route's polarisation, but those of 22 ferroelectric phases were typically 28% from the measured ones in our tests."}, "notes": ["The polarisation by this route is the change from the reference, a non-polar structure halfway to the reversed crystal, on the one branch that the Berry phase follows over 11 points of a path from there to the crystal, which are interpolated and not relaxed. It is the charge that this route carries, and one that moves other atoms, or turns whole molecules, can give another size or the opposite sign.", "The reference was relaxed with its symmetry held, and is given with its own axes, origin and order of sites.", "The search went on to far references, which take a large shear, or a shift of over 1.2 Å for some atom or 0.56 Å as a root mean square.", "Of three far references that were found, DFT was given only the two that a learned potential, PET-OMat, chose after relaxing each itself. No value here is the potential's.", "References were sought only in the crystal's primitive cell. An antipolar order that needs a larger cell wasn't tried, and could lie far lower, even below the crystal.", "Where a cation has a lone pair, as Pb, Bi and Sn can, r²SCAN can greatly overstate the polar distortion, as it did in PbTiO₃ and Sn₂P₂S₆.", "The values leave out spin–orbit coupling.", "The remaining notes are on the crystal's structure and ground state.", "In our tests on oxides, the gap in r²SCAN with a U missed measured ones by 0.5 eV on average, and was about as often too wide as too narrow.", "r²SCAN+U can choose the wrong magnetic order, or give one to a crystal that really has none."], "caution": "Some of these results are doubtful; see the notes after them.", "structure": {"cell": {"a": 5.716, "c": 9.307}, "sites": [["Mn", "6c", 0.1676, 0.8324, 0], ["Sn", "2b", "1/3", "2/3", 0.2787], ["O", "2a", 0, 0, 0.1002], ["O", "2b", "1/3", "2/3", 0.8954], ["O", "6c", 0.1589, 0.8411, 0.3914], ["O", "6c", 0.483, 0.517, 0.1156]], "relaxed_in": "r²SCAN+U (U = 1.7 eV on Mn)", "starting_structure": "a calculated one from the Alexandria database"}, "values": {"spontaneous_polarisation_μC_per_cm2": null, "switching_barrier_upper_bound_meV_per_atom": 388, "polar_well_depth_upper_bound_meV_per_atom": 212, "ideal_switching_field_upper_bound_MV_per_cm": null, "polarisation_by_this_route_μC_per_cm2": 13.3, "its_components_along_the_axes_μC_per_cm2": {"c": 13.3}, "quanta_between_branches_μC_per_cm2": {"c": 56.6}, "shifts_along_the_polarisation_Å": {"Mn": -0.02, "Sn": 0.25, "O1": 0.3, "O2": -0.35, "O3": -0.01, "O4": 0.03}, "reference_band_gap_eV": 1.04, "reference_energy_above_the_crystal_meV_per_atom": 212, "reference_structure": {"space_group": "C2/c", "cell": {"a": 5.428, "b": 9.665, "c": 11.286, "beta": 101.52}, "sites": [["Mn", "4a", 0, 0, 0], ["Mn", "8f", 0.0783, 0.3627, 0.4936], ["Sn", "4e", 0, 0.2045, 0.25], ["O", "8f", 0.1285, 0.1837, 0.5691], ["O", "8f", 0.1492, 0.3104, 0.1364], ["O", "8f", 0.1554, 0.0663, 0.3735], ["O", "8f", 0.1573, 0.4581, 0.9336]]}}, "ground_state": {"method": "r²SCAN+U", "program": "dft", "energy_above_hull_meV_per_atom": 65, "magnetic_order": "ferromagnetic"}, "notes_on_the_results": {"notes": ["The polarisation is given as this route's and not as the crystal's, since a path with a barrier of over 300 meV per atom doesn't show that a field could reverse the crystal.", "The shifts of the crystal's sites run from the reference to the crystal, and are measured from the mean of the O atoms. The largest shift in any direction is 1.09 Å, of Mn.", "The path has a hump, 49% of the way from the crystal to the reference. It may be far smaller or absent on a better path, and another route could be easier. Without the hump, the barrier would be the reference's own height.", "No switching field is given, since the polarisation, as interpolated over 8 even steps, grows only slowly along part of the path, or falls there.", "The path has a gap at every point that was calculated.", "A far one, in space group C2/c, lies 538 meV per atom above the crystal. It gives no polarisation, since its moments aren't the crystal's."]}, "run_times": {"this_property": ["r²SCAN+U relaxation, 6 runs (24 atoms, spin-polarised): from 10 s (36 k-points, 2 steps) to 70 s (45 k-points, 11 steps) on 16 vCPUs, summing to 3.5 min.", "r²SCAN+U single point, 3 runs (24 atoms, 147 k-points, spin-polarised): 21 to 52 s each on 16 vCPUs (Intel Xeon), summing to 1.7 min.", "r²SCAN+U single point with band energies, 5 runs (24 atoms, 147 k-points, spin-polarised): from 20 s (bands at 32 k-points) to 2.1 min (bands at 135 k-points) on 16 vCPUs, summing to 4.4 min.", "r²SCAN+U single point with Berry-phase polarisation, 13 runs (24 atoms, 75 k-points, spin-polarised): 10 to 69 s each on 16 vCPUs, summing to 6.8 min.", "r²SCAN+U single point with Berry-phase polarisation (24 atoms, 75 k-points, spin-polarised): 34 s on 4 vCPUs (Intel Xeon).", "The learned potential PET-OMat, screening of polarisation-switching paths (24 atoms, 3 paths): 23 s on 4 vCPUs (AMD EPYC).", "Together these used 4.4 vCPU-hours."]}}